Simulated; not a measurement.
{"formula": "NpOI", "space_group": "P4/nmm", "property": "electric field gradients and quadrupole couplings", "method": {"name": "r²SCAN+rVV10", "program": "dft", "known_error": "In our tests on 74 crystals, none a known magnet or with a U, 83 quadrupole couplings lay typically 10% from the measured ones, but small ones can be far off, and in four salts with nearly degenerate d orbitals Fe's Mössbauer splittings were mostly 1.6 to 3 times too large."}, "notes": ["The gradients are for atoms at rest. Vzz is the tensor's principal value of largest size. A coupling is the size of eQVzz/h, for the isotope's tabulated quadrupole moment Q (Stone, IAEA, INDC(NDS)-0833, 2021).", "Spin–orbit coupling is left out, which can move the gradients at and beside Np and I. In our tests it moved some heavy elements' by next to nothing, and Bi's in Bi₂Se₃ by over half.", "The gradients are those of the magnetic state, whose order, uneven filling of the orbitals or slight distortion can give a site a gradient or an asymmetry that the structure's symmetry forbids. Where it makes a site's atoms differ, the largest is given. An NQR line leaves out the hyperfine field of that order, which would split it.", "The remaining notes are on the crystal's structure and ground state.", "A partly filled 5f shell has several states in r²SCAN, and a calculation can end in one that is up to 0.1 eV per atom above the lowest, with another gap and another ranking of the magnetic orders.", "The ground state's moments on neptunium are the spins alone, without the orbital moments that spin–orbit coupling brings. The real moments on neptunium, and their order, may be quite different, or they may vanish.", "r²SCAN puts the filled 5f levels of neptunium too high and the empty ones too low, so the real gap may be much wider than r²SCAN's, as it was by 1.5 to 2 eV in our tests of three dioxides.", "With spin–orbit coupling a gap in r²SCAN+rVV10 is usually too narrow, so it needn't be nearer the real one than the gap without.", "r²SCAN+rVV10 can choose the wrong magnetic order, or give one to a crystal that really has none."], "caution": "Some of these results are doubtful; see the notes after them.", "values": {"sites": {"Np": {"Vzz_1e21_V_per_m2": null}, "O": {"Vzz_1e21_V_per_m2": 0.48, "asymmetry": 0.98, "isotope": "17O", "quadrupole_coupling_size_MHz": 0.297, "highest_NQR_line_MHz": 0.079}, "I": {"Vzz_1e21_V_per_m2": -3.75, "asymmetry": 0.27, "Vzz_axis": "at 55° to its shortest bond (to Np)", "isotope": "127I", "quadrupole_coupling_size_MHz": 62.4, "highest_NQR_line_MHz": 18.5}}}, "structure": {"origin_choice": 2, "cell": {"a": 4.08, "c": 8.918}, "sites": [["Np", "2c", 0.25, 0.25, 0.127], ["O", "2a", 0.75, 0.25, 0], ["I", "2c", 0.25, 0.25, 0.6717]], "relaxed_in": "r²SCAN+rVV10", "starting_structure": "a measured one from the Crystallography Open Database"}, "ground_state": {"method": "r²SCAN+rVV10", "program": "dft", "energy_above_hull_meV_per_atom": 0, "magnetic_order": "antiferromagnetic", "kind_of_order_is_decided_in_this_method": false}, "notes_on_the_results": {"notes": ["In 10²¹ V/m², Vzz comes out as +37.5 (asymmetry 0.01) at Np. That isn't given as a value, since the f shell may be partly filled, and this calculation can't be relied on for which of its orbitals are filled.", "By Löwdin's projections, I's p orbital along the axis of Vzz holds 1.78 electrons, and the two across it 1.74 each on average. These counts move charge from anions to cations, so they compare only between sites with like neighbours, and to about 0.03 electron. In our tests an imbalance of under 0.2 electron followed the gradient poorly.", "Where the asymmetry is near 1, Vzz's sign and axis say little.", "The remaining notes are on the crystal's structure and ground state.", "The magnetic order is undecided, since the states that were compared may fill their orbitals differently.", "In rougher runs, whose k-points may differ, another magnetic order has nearly the lowest one's energy, and a gap in r²SCAN+rVV10 that is about 0.3 eV narrower. Relaxing the crystal in its magnetic order failed or led to another order, so its structure is not its own minimum.", "An earlier run with moments ended about 11 meV per atom below the ground state that is given, in a state of the electrons that the final runs didn't find again. So the crystal's energy is probably too high by about that, and the differences between its magnetic orders are in doubt."]}, "run_times": {"this_property": ["r²SCAN+rVV10 single point with electric field gradients (12 atoms, 126 k-points, spin-polarised): 71 s on 16 vCPUs (AMD EPYC).", "r²SCAN+rVV10 single point (12 atoms, 126 k-points, spin-polarised): 64 s on 16 vCPUs (AMD EPYC).", "Together these used 36 vCPU-minutes."]}}